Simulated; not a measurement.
{"formula": "Mg4MnO5", "space_group": "C2/m", "property": "surface energy and band edges", "of": {"face": "(2 0 1)", "termination": "half a plane of O, with Mg at 0.30 Å and O at 0.64 Å beneath it as cut"}, "method": {"name": "r²SCAN+U (U = 1.7 eV on Mn) on a slab, with HSE06 for the band edges that are marked so", "program": "dft", "known_error": "Magnets with a gap are untested, and on ten faces of other crystals ionisation energies were on average 0.8 eV too low in r²SCAN and 0.4 eV off in HSE06, and up to 1.7 and 1.1 too low. No slab in those tests had a U."}, "notes": ["The slab was started in the crystal's magnetic order, and no other was tried at the face.", "The band edges are the crystal's own, and leave out the face's states in the gap.", "The moments are sizes, for each element's outermost atoms, however deep those lie. Each is within a sphere whose radius is about 0.4 of its atom's shortest bond, so a change in that bond at the face changes the value by that alone.", "The cut leaves half of one plane on each side, and a face that ends in a whole plane can have very different values.", "The cut breaks 21.6 Mg–O (2.12 to 2.15 Å) and 6.2 Mn–O (2.17 Å) bonds per nm², for the two new faces together.", "With a U, the d or f electrons at a face may have several states, and no other was sought.", "The slab is bare and stoichiometric. A learned potential (PET-OMat) chose its cut and starting positions, from which r²SCAN+U relaxed it, with its middle held. A reconstruction may have been missed.", "The remaining notes are on the crystal's structure and ground state.", "In our tests on oxides of divalent Mn or Ni, the gap in r²SCAN with a U was mostly too narrow, by up to 1.8 eV.", "r²SCAN+U can choose the wrong magnetic order, or give one to a crystal that really has none."], "structure": {"cell": {"a": 10.002, "b": 3.003, "c": 7.392, "beta": 119.58}, "sites": [["Mg", "4i", 0.2003, 0, 0.7976], ["Mg", "4i", 0.401, 0, 0.5989], ["Mn", "2a", 0, 0, 0], ["O", "2c", 0, 0, 0.5], ["O", "4i", 0.2032, 0, 0.3067], ["O", "4i", 0.395, 0, 0.1066]], "relaxed_in": "r²SCAN+U (U = 1.7 eV on Mn)", "starting_structure": "a calculated one from the Alexandria database", "slab": {"atoms": 120, "thickness_A": 17.9, "surface_cell": {"a": 6.01, "b": 10.88, "gamma": 97.9}}}, "values": {"surface_energy_J_per_m2": 1.43, "ionisation_energy_eV": 4.17, "electron_affinity_eV": 0.87, "ionisation_energy_hse06_eV": 4.73, "electron_affinity_hse06_eV": 0.61, "gap_at_face_eV": 2.08, "empty_surface_states_below_conduction_bottom_eV": 1.22, "tensile_surface_stress_averaged_over_directions_N_per_m": 1.9, "outer_atoms_move_out_from_slab_middle_A": {"O": 0.08}, "moment_within_spheres_of_topmost_atoms_μB": {"Mn": 4.17}, "their_moment_within_spheres_in_the_crystal_μB": {"Mn": 4.21}}, "ground_state": {"method": "r²SCAN+U", "program": "dft", "energy_above_hull_meV_per_atom": 16, "magnetic_order": "antiferromagnetic"}, "notes_on_the_results": {"notes": ["Another cut of this face gives 1.43 J/m²."]}, "run_times": {"this_property": ["The learned potential PET-OMat, first guess at the structure, which DFT may not use (20 atoms): 9 s on 4 vCPUs (AMD EPYC).", "The learned potential PET-OMat, screening and relaxations of candidate slabs, 5 runs: from 12 s (at most 96 atoms) to 2.8 min (at most 96 atoms, 9 faces) on 16 vCPUs, summing to 7.6 min.", "r²SCAN+U relaxation in a fixed cell, 8 runs (6 k-points, spin-polarised, cell with vacuum): from 73 s (100 atoms, 4 steps) to 4.5 min (160 atoms, 4 steps) on 16 vCPUs (Intel Xeon), summing to 19 min.", "r²SCAN+U single point, 15 runs (spin-polarised): from 6 s (20 atoms, 72 k-points) to 2.1 min (120 atoms, 8 k-points, cell with vacuum) on 16 vCPUs, summing to 12 min.", "r²SCAN+U single point with band energies, 4 runs (bands at 17 k-points, spin-polarised, cell with vacuum): from 2.0 min (120 atoms, 8 k-points) to 9.3 min (160 atoms, 6 k-points) on 16 vCPUs, summing to 24 min.", "r²SCAN+U single point with band energies, 2 runs (20 atoms, 36 k-points, bands at 1 k-point, spin-polarised): 8 to 9 s each on 4 vCPUs (AMD EPYC).", "HSE06 single point with band energies (20 atoms, 36 k-points, bands at 2 k-points, spin-polarised): 19 s on 16 vCPUs (AMD EPYC).", "HSE06 single point, 4 runs (spin-polarised, cell with vacuum): from 3.4 min (100 atoms, 2 k-points) to 4.8 min (80 atoms, 4 k-points) on 16 vCPUs (Intel Xeon), summing to 16 min.", "Together these used 21 vCPU-hours.", "These runs were for 4 cuts of its faces together."]}}